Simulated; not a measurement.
{"fragment": "HCN", "formula": "CHN", "face": "θ-CuAl₂(001)", "about": "Part of a network of reactions for the thermal atomic layer deposition of CuAl2 on itself. The slab was cut from the crystal at rev-vdW-DF2's lattice (a = 6.044, c = 4.870 Å), and is 7.1 Å thick, with its lowest 55% of atoms held and Al outermost. In rev-vdW-DF2 it had the lowest surface energy of 29 endings of 9 low-index faces that aren't polar, each in its smallest cell, at chemical potentials midway between those of the film's equilibria with its two neighbouring solids. In rev-vdW-DF2's tests of this slab with Cl, CO and an adatom, a finer k-mesh than the energies' moved an energy of adsorption by up to 0.07 eV (5.8%), a wider cell (where the site was the same) by 0.02 eV (1.8%), and more held layers by 0.10 eV (8.0%), where the percentages are of those energies' mean size. The film is taken to be this form of the crystal, though it may grow in another, or be amorphous.", "method": "Plane-wave PAW DFT. rev-vdW-DF2 made the structures and vibrations, from starts that learned potentials proposed, and r²SCAN+rVV10, optB88-vdW and RPBE are single points on those structures. optB88-vdW is close kin to rev-vdW-DF2, so their agreement shows little, and RPBE has no dispersion, so it binds large fragments too weakly. A star marks what is adsorbed. Each fragment is alone in its cell on a clean face, where a film that grows is crowded and rough. Energies are electronic, with no zero-point energy unless they say so. The slab is Al64Cu24, with its lowest 48 atoms held, in a cell of 1.46 nm² by 22.5 Å, with a dipole correction. Its k-mesh is 3×3 for structures and 3×3 for energies, which are extrapolated from a Gaussian smearing of 0.2 eV. Each energy had a search for lower electronic states. rev-vdW-DF2's also tested for a magnet, and the other methods have spin only where it found one. Free molecules and solids were relaxed in rev-vdW-DF2 too, in cells and meshes of their own, and each method has one cutoff for them and the slab. Atoms count as bonded within 1.22 times the sum of their covalent radii plus 0.1 Å, and hollows of different stacking aren't told apart. Wavenumbers are with the slab held still, so by the reduced mass the stretch of a bond to one of its atoms is too low, by up to about half where that atom is much the lighter.", "search": "The learned potential PET-MAD relaxed 40 starts, which were made by docking it at random sites. It then tried 16 changes to the lowest. Another learned potential relaxed 96 more starts. DFT relaxed 3 of the proposed structures.", "known_errors": ["Against 9 binding energies of H, O and small molecules on Ru, Rh and Ir, derived from measurements, the mean absolute error was 0.33 eV (29% of the mean size) in rev-vdW-DF2, 0.49 (43%) in r²SCAN+rVV10, 0.33 (29%) in optB88-vdW and 0.29 (25%) in RPBE. In rev-vdW-DF2, all of them were too strong. RPBE's error is mostly that of NH₃ and two alkanes, which it binds too weakly or not at all. In rev-vdW-DF2, 7 differences between them of over 0.2 eV (0.61 on average) were 25% off, and 100% had the right sign. So rev-vdW-DF2 missed our pass mark (0.2 eV and 25%, with differences under 50% off and 85% right in sign). Trends between faces are barely tested. No measured case had a halogen, a precursor or a large ligand, or was on Mo or a compound.", "A random 75 early fragments were searched again, about three times as hard and from another seed. In rev-vdW-DF2 that found a state over 0.1 eV lower (3% of a mean formation energy) in 6 of them, by at most 0.8 eV. The larger ones among them had had about 50 to 65 starts on PET-MAD, where later ones have 112."], "adsorption_energy_eV": {"reaction": "HCN(g) → HCN*", "rev-vdW-DF2": -1.7, "r²SCAN+rVV10": -1.72, "optB88-vdW": -1.85, "RPBE": -1.1, "range": "0.75 eV, 47% of their mean size (0.15 eV without RPBE)", "signs": "agree"}, "formation_energy_eV": {"reaction": "CH4(g) + NH3(g) → HCN* + 3 H2(g)", "rev-vdW-DF2": 1.51, "r²SCAN+rVV10": 1.87, "optB88-vdW": 1.25, "RPBE": 2.1, "range": "0.85 eV, 51% of their mean size (0.62 eV without RPBE)", "signs": "agree"}, "desorption": {"about": "Whole, by detailed balance with an ideal gas, assuming that every collision sticks with no barrier, on 15 sites a nm². It may react sooner. The adsorbate's atoms vibrate harmonically on a rigid slab, with imaginary modes and those under 50 cm⁻¹ raised to that, which understates the entropy of what is loosely bound.", "°C": [200, 300, 400], "rev-vdW-DF2_zero_point_change_on_adsorbing_eV": 0.05, "free_energy_of_adsorption_at_10_Pa_eV": {"rev-vdW-DF2": [-0.45, -0.19, 0.07], "r²SCAN+rVV10": [-0.46, -0.2, 0.06], "optB88-vdW": [-0.6, -0.33, -0.08], "RPBE": [0.15, 0.41, 0.67]}, "log10_rate_constant_per_s": {"rev-vdW-DF2": [-0.6, 2.5, 4.6], "r²SCAN+rVV10": [-0.8, 2.4, 4.5], "optB88-vdW": [-2.2, 1.2, 3.5], "RPBE": [5.8, 7.8, 9.2], "range": [8.0, 6.6, 5.7], "range_without_RPBE": [1.6, 1.3, 1.1]}}, "in_rev-vdW-DF2": {"bonded": "C to 2 Al; N to 2 Al", "bonds_to_the_slab_Å": {"C1–Al(s)": [2.01, 2.1], "N3–Al(s)": [1.84, 1.89]}, "own_bonds_Å": {"C1–H2": 1.1, "C1–N3": 1.46}, "bader_charge_e": -2.64, "bader_charges_e": {"C1": -0.89, "H2": 0.02, "N3": -1.77}, "work_function_eV": {"clean": 4.06, "with_it": 4.15}, "largest_move_of_a_slab_atom_Å": 0.85, "wavenumbers_cm-1": "246 391 398 489 560 667 917 1133 2906", "poses_and_their_eV_above_it_on_the_structures_mesh": [["C to 2 Al; N to 2 Al", 0.0], ["C to 1 Al; N to 2 Al", 0.15], ["C to 2 Al; N to 2 Al and 1 Cu", 0.29]], "structure_Å": "C1 0.00 0.00 1.55; H2 0.02 -0.24 2.63; N3 0.10 1.42 1.24; Al(s) 1.42 -0.80 0.38; Al(s) -1.50 -0.98 0.45; Al(s) 1.53 2.31 0.39; Al(s) -1.29 2.10 0.26"}, "doubts": ["Some of these results are doubtful; see the notes after them."], "notes_on_the_results": {"doubts": ["It moves distant atoms of the slab by up to 0.57 Å, so its energy may include a change of the face itself."]}, "run_times": ["a search for a fragment's poses with the learned potential PET-MAD (91 atoms): 179 s on 16 vCPUs (AMD EPYC).", "relaxations with a learned potential, and not DFT (91 atoms): 12 s on one shared H100.", "rev-vdW-DF2 relaxation of a slab, 4 runs (88 to 91 atoms): 45 to 106 s each on 16 vCPUs (AMD EPYC).", "rev-vdW-DF2 single point on a slab, with a search for lower electronic states, 3 runs (88 to 91 atoms): 23 to 283 s each on 16 vCPUs (AMD EPYC).", "r²SCAN+rVV10 single point on a slab, with a search for lower electronic states, 2 runs (88 to 91 atoms): 96 to 143 s each on 16 vCPUs (AMD EPYC).", "optB88-vdW single point on a slab, with a search for lower electronic states, 2 runs (88 to 91 atoms): 29 to 54 s each on 16 vCPUs (AMD EPYC).", "RPBE single point on a slab, with a search for lower electronic states, 2 runs (88 to 91 atoms): 28 to 50 s each on 16 vCPUs (AMD EPYC).", "rev-vdW-DF2 force constants of an adsorbate by finite differences in the DFT code (91 atoms): 472 s on 16 vCPUs (AMD EPYC)."]}